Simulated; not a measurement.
{"formula": "RbCu2VS4", "space_group": "Ama2", "property": "point defect", "of": {"defect": "V on Cu's site", "site": ["Cu", "4b", 0.25, 0.396, 0.2464]}, "method": {"name": "r²SCAN supercell at one k-point, searched from several starting structures in PBEsol, corrected for its size, and set against HSE06's band edges", "program": "VASP 6.6.1, with our DFT code for the band edges and the permittivity, and pydefect 0.10.1 for the correction"}, "notes": ["The remaining notes are on the crystal's structure and ground state.", "r²SCAN puts Cu's and Ag's filled d levels too high, so such a compound's gap is typically 0.6 to 1.1 eV too narrow, and can close."], "caution": "Some of these results are doubtful; see the notes after them.", "values": {"host_band_gap_eV": 2.15, "stable_charges": [2, 1, 0, -1], "further_charges_may_be_stable": true, "transition_levels": [{"charges": "+2/+1", "above_valence_band_eV": 0.01, "below_conduction_band_eV": 2.14}, {"charges": "+1/0", "above_valence_band_eV": 0.88, "below_conduction_band_eV": 1.26}, {"charges": "0/-1", "above_valence_band_eV": 1.79, "below_conduction_band_eV": 0.36}], "formation_energy_with_fermi_level_at_valence_band_top_eV": {"+2": 0.04, "+1": 0.04, "0": 0.93, "-1": 2.71, "-2": 5.74}, "formation_energy_with_fermi_level_in_mid_gap_eV": 0.93, "growth_for_these_energies": {"favours_the_defect": "most", "chemical_potentials_from_elements_at_0_K_eV": {"V": -1.54, "Cu": 0.0}, "in_equilibrium_with": ["elemental Cu", "solid Rb₂CuVS₄ from the Materials Project", "solid V₃S₄ from the Materials Project"]}, "opposite_growth": {"chemical_potentials_from_elements_at_0_K_eV": {"V": -4.23, "Cu": -0.55}, "in_equilibrium_with": ["solid CuS from the Materials Project", "solid RbCu₃S₃ from Alexandria", "solid RbCuS₄ (structure by analogy)"], "adds_to_formation_energy_eV": 2.14}, "unpaired_electrons": {"+2": 2, "+1": null, "0": null, "-1": 1}, "capture_of_a_carrier": {"charge_before": -1, "captures": "hole", "zero_phonon_line_eV": 1.79, "relaxation_energy_eV": 0.18, "mean_phonon_energy_meV": null, "huang_rhys_factor": null, "classical_barrier_to_nonradiative_capture_eV": null, "emission_peak_if_radiative_eV": 1.61, "emission_width_at_300_K_eV": 0.23}}, "structure": {"cell": {"a": 7.404, "b": 18.397, "c": 5.391}, "sites": [["Rb", "4b", 0.25, 0.1826, 0], ["Cu", "4a", 0, 0, 0.2629], ["Cu", "4b", 0.25, 0.396, 0.2464], ["V", "4b", 0.25, 0.3934, 0.7468], ["S", "4b", 0.25, 0.2991, 0.5096], ["S", "4b", 0.25, 0.4927, 0.5137], ["S", "8c", 0.0095, 0.3942, 0.9814]], "relaxed_in": "r²SCAN", "starting_structure": "a measured one from the Crystallography Open Database"}, "ground_state": {"method": "r²SCAN", "program": "our DFT code", "energy_above_hull_meV_per_atom": 0, "magnetic_order": "none"}, "notes_on_the_results": {"notes": ["Charges from +4 to −2 were calculated, in a supercell of 64 atoms whose images lie 12.1 Å apart. There, at one mean-value k-point, away from Γ, VASP relaxed 39 defect structures with PBEsol, and then, with r²SCAN, the best at each charge that the defect held. A relaxation stops, often at its first step in the second functional, once it is predicted to gain under 4 meV more in the first or 8 meV in the second, and that gain is counted. One that runs out of steps may have up to 50 meV left. The size correction (after Kumagai and Oba) uses a static permittivity of 7.5 to 8.7 by axis. Of two sites it is on the one that is lowest at a charge of +4, by 0.39 eV in PBEsol. Its other charges were started only there, and on another site its levels may differ.", "Aligned by the mean electrostatic potential, HSE06's valence-band top lies 0.53 eV below r²SCAN's, and its conduction-band bottom 0.34 eV above r²SCAN's, whose gap is 1.28 eV with the supercell's settings. Unless it is said below, a deep level stays put while those edges move, so its depth changes by that edge's shift.", "At a charge of +2, with two unpaired electrons and 63% of the atoms' spin on two V, it has 4 S at 2.22 to 2.26 Å and 2 V at 2.83 Å, where Cu had 4 S at 2.28 Å and 2 V at 2.70 Å. At a charge of +1, with three unpaired electrons and 52% of the atoms' spin on one V, it has 4 S at 2.26 to 2.30 Å and 2 V at 2.83 Å, where Cu had 4 S at 2.28 Å and 2 V at 2.70 Å. At a charge of 0, it has 4 S at 2.21 to 2.26 Å and 2 V at 2.74 Å, where Cu had 4 S at 2.28 Å and 2 V at 2.70 Å. At a charge of −1, with one unpaired electron and 66% of the atoms' spin on one V, it has 4 S at 2.25 to 2.29 Å and 2 V at 2.74 Å, where Cu had 4 S at 2.28 Å and 2 V at 2.70 Å.", "At a charge of −1 the defect can capture a hole from the valence-band top, which frees 1.79 eV. The atoms then move, by 1.5 amu^½ Å in mass-weighted distance, and give 0.18 eV to phonons, so the emission peaks at 1.61 eV. Of that relaxation, 0.10 eV is the correction for the cell's size, mostly for the ions' polarisation beyond it. The motion and its forces are only those within the cell. They relax too little within the cell for the phonons' energy to be told from noise, but by a classical estimate the band is 0.23 eV wide at half its height at 300 K. As it came, that energy is 40 meV, for a Huang–Rhys factor of 4.4, which is only for information. The two states' parabolas cross 3.6 eV up, which is the classical barrier to capture without light. Any error in HSE06's gap passes into these energies. This isn't the light of a transition within V's own d or f shells, which wasn't calculated. With so little relaxation the barrier can't be told from noise either. In our tests in GaN, this method's emission peaks were 0.15 to 0.9 eV too low.", "Where V has a partly filled d or f shell, its levels are less sure, since r²SCAN misplaces such a shell. The spin isn't settled, since with one unpaired electron the charge of +1 lies only about 0.07 eV higher than with three; and with two unpaired electrons the charge of 0 lies only about 0.04 eV higher than with none. At a charge of −2 a state with two unpaired electrons lay lowest in PBEsol, but had some of its charge in a band. So the one that was kept, with no unpaired electrons, may be an excited state, and that charge more stable than it seems. That near the valence-band top, and at so high a charge, (+2/+1) may not lie in the gap at all, given the error of the correction for the cell's size.", "At a charge of −2, where it isn't stable, the last carriers may be the band's own, which only so small a cell holds near the defect. The level (+2/+1) lies inside r²SCAN's own valence band, and would leave the gap if it moved with that edge to HSE06's. Only the nearest neighbours are listed, so longer bonds may be left out."], "on_the_method": {"known_error": "This sort of defect wasn't checked systematically, but donors' levels deeper than 0.1 eV were 0.4 eV from measured ones on average, and anion vacancies' 0.6 eV; formation energies were 0.5 eV off for Schottky and Frenkel pairs, nearly all in halides, and a like calculation of neutral oxygen vacancies was 0.8 eV off."}}, "run_times": {"this_property": ["Our DFT code, r²SCAN single point (16 atoms, 36 k-points): 36 s on 4 vCPUs (Intel Xeon Platinum 8259CL).", "Our DFT code, HSE06 single point with band energies (16 atoms, 48 k-points, bands at 1 k-point): 4.1 min on 16 vCPUs (AMD EPYC).", "Our DFT code, r²SCAN single point with band energies (16 atoms, 48 k-points, bands at 4 k-points): 18 s on 4 vCPUs (AMD EPYC).", "Our DFT code, r²SCAN DFPT Γ-point phonons, permittivity and Born charges with their ground state (16 atoms, 72 k-points, further k-points of its own for the field's response): 4.0 min on 4 vCPUs (AMD EPYC 9R45).", "pydefect, finite-size charge corrections, 39 runs: 2 to 4 s each on 4 vCPUs (AMD EPYC), summing to 97 s.", "Its runs, timed or not, include those on the perfect crystal, and any on an element, but not those behind its hull of competing phases."]}}